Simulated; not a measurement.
{"material": "amorphous Si₆₂Al₃₈ oxynitride with 18% N", "family": "silicate, aluminate and oxynitride glasses", "design": {"Al": 38, "Mg": 0, "Sr": 0, "La": 0, "Y": 0, "Sc": 0, "Ta": 0, "Ti": 0, "nitrogen": 18}, "nominal_atomic_percent": {"Si": 23.3, "Al": 14.28, "O": 51.18, "N": 11.23}, "method": "A learned potential (a NEP fitted to r²SCAN) cooled 16 melts of about 400 atoms from 3874 K at 7 K/ps in LAMMPS. Anions were kept from pairing in the melts, and any percentage of N in the name is of the anions. The densities and neighbours are the potential's, at 300 K, over the 16 that stayed amorphous. The mean coordination counts the anions around a cation, which lie within 2.4 Å of Al and 2.1 Å of Si, or 0.1 Å more for nitrogen. The neighbours are counted in the same way. The rest are means over small cells, which the potential quenched faster. r²SCAN in the DFT code relaxed the atoms without spin, in a cell whose volume the potential had set, and HSE06 was run on the result. A gap lies between a cell's highest filled and lowest empty levels at Γ, so tail and defect states count. The formation energy is from the elements' crystals and O₂ and N₂ molecules, with no correction. The quench is many orders of magnitude faster than any real melt's, and the glass has no hydrogen or pores, so a deposited film may be denser or lighter. This composition may crystallise, unmix or lose nitrogen when it is really melted.", "check_against_measurements": {"summary": "This method's density was compared with 56 measurements on bulk silicate, aluminate and oxynitride glasses, of which 23 were new after the potential's last refit. It was 4% low on average and 11% low at worst, in the only glass with Ta, and a change between two glasses was off by 3.7% (root mean square). Only one glass had Ti, and every one with nitrogen also had Mg, Sr, Sc, Y or La. The number density is the same quantity over the known mean mass, so it has the same errors. No deposited film was compared, and nor was any gap, formation energy or coordination number.", "properties": {"density": {"bar": "met", "least_change_taken_as_resolved": "8%"}, "number density": {"bar": "met", "least_change_taken_as_resolved": "8%"}}}, "density_g_per_cm3": {"mean": 2.6, "standard_error": 0.006}, "atoms_per_nm3": {"mean": 77.667, "standard_error": 0.177}, "mean_coordination": {"mean": 4.092, "standard_error": 0.005}, "formation_energy_ev_per_atom": {"mean": -2.579, "standard_error": 0.007}, "r2scan_gap_ev": {"mean": 3.818, "standard_error": 0.108}, "hse06_gap_ev": {"mean": 4.794, "standard_error": 0.114}, "each_glass_density_g_per_cm3": [2.61, 2.621, 2.631, 2.594, 2.614, 2.612, 2.589, 2.577, 2.63, 2.569, 2.563, 2.566, 2.616, 2.59, 2.586, 2.632], "neighbours": {"Al": {"O": {"number": 3.503, "distance_angstrom": 1.821}, "N": {"number": 0.74, "distance_angstrom": 1.886}}, "Si": {"O": {"number": 2.96, "distance_angstrom": 1.639}, "N": {"number": 1.04, "distance_angstrom": 1.723}}}, "small_cells": {"asked": 6, "relaxed": 6, "with_hse06": 6, "whose_relaxation_ended_early": 0, "with_crystalline_order": 0}, "run_times": ["a learned potential's quench at 7 K/ps in LAMMPS, 4 melts to a run, 4 runs (399 to 402 atoms): 4,733 to 5,206 s each on 4 vCPUs (AMD EPYC).", "a learned potential's quench of 6 small cells in LAMMPS (80 atoms): 281 s on 4 vCPUs (AMD EPYC).", "r²SCAN relaxation, 6 runs (77 to 82 atoms): 11 to 20 s each on 16 vCPUs (AMD EPYC).", "r²SCAN single point, 6 runs (77 to 82 atoms): 5 to 7 s each on 16 vCPUs (AMD EPYC).", "HSE06 single point, 6 runs (77 to 82 atoms): 11 to 15 s each on 16 vCPUs (AMD EPYC)."]}